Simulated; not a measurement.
{"formula": "Rh5In4Sn", "space_group": "P4/mmm", "property": "optical response and colour of a metal", "method": {"name": "r²SCAN", "program": "dft", "known_error": "In our tests on 21 metals, its reflectance near 633 nm missed the measured one by 4 percentage points in the median, but by 19 to 28 in copper, TiN and AuAl₂, and in an earlier test by 38 in VN."}, "notes": ["The spectrum is that of independent particles, without local fields or spin–orbit coupling. The free electrons' damping isn't calculated, but taken as 0.1 eV. The transitions between bands are smeared by 0.1 eV, and their lifetimes, which would smooth peaks and dips, are left out.", "A reflectance is a flat surface's at normal incidence, and the colour is that of its mirror reflection in daylight. They and ε are means over polarisations. The film is free-standing and has that mean ε, and the sunlight is AM1.5G. The sphere is far smaller than the wavelength, and a value for a range is a mean over photon energy.", "The lowest plasmon is taken as the first energy at which ε₁ rises through zero with an ε₂ under 2, or under 5 if that zero is sharp. The strongest peak of energy loss can lie far higher. Over 8 eV ε₁ often grazes zero, so the plasmon can be many eV wide, and another zero could have counted. Its energy hasn't been tested against measurement."], "values": {"unscreened_plasma_energy_of_free_electrons_eV": 5.03, "least_unscreened_plasma_energy_over_polarisations_eV": 4.44, "polarisation_of_plasmon_and_onset": "along c", "lowest_plasmon_eV": 11.73, "interband_onset_eV": null, "reflectance_percent": {"450 nm": 46, "550 nm": 48, "633 nm": 46, "650 nm": 46}, "permittivity_at_633_nm": {"ε1": 1.9, "ε2": 14}, "interband_ε2": {"0.5 eV": 33, "0.75 eV": 18, "1 eV": 17, "1.25 eV": 15, "1.5 eV": 14, "2 eV": 14, "3 eV": 10, "5 eV": 8.1}, "colour_CIELAB": {"L*": 74, "a*": -2, "b*": 2, "C*": 3}, "sunlight_absorbed_by_an_opaque_piece_percent": 44, "daylight_through_a_10_nm_film_percent": 31, "width_of_hyperbolic_range_eV": 0.0, "absorption_of_a_small_sphere_in_water_um2_per_um3": {"400 to 700 nm": 19, "700 to 1350 nm": 7.6}, "mean_interband_ε2_from_800_to_2500_nm": 17}, "structure": {"cell": {"a": 3.12, "c": 17.01}, "sites": [["Rh", "1a", 0, 0, 0], ["Rh", "2g", 0, 0, 0.1984], ["Rh", "2g", 0, 0, 0.4027], ["In", "2h", 0.5, 0.5, 0.099], ["In", "2h", 0.5, 0.5, 0.2976], ["Sn", "1d", 0.5, 0.5, 0.5]], "relaxed_in": "r²SCAN", "starting_structure": "a calculated one from the Alexandria database"}, "ground_state": {"method": "r²SCAN", "program": "dft", "energy_above_hull_meV_per_atom": 31, "magnetic_order": "none"}, "notes_on_the_results": {"notes": ["The free electrons' plasma energy is 5.03 eV (4.4 across c and 6.0 along c). The plasmon is given for light polarised along c, where the crystal conducts best. That polarisation's ε₁ first rises through zero at 1.99 eV, but with an ε₂ of 12 that is too damped to count as a plasmon. The lowest zero that is sharp, or has little loss, is the plasmon at 11.73 eV.", "Up to 8 eV, the mean ε₂ of the transitions between bands has a local peak of 11 at 6.6 eV. For light polarised along c, the ε₂ of the transitions between bands is already over 1 at 0.3 eV, the lowest energy that is looked at, so no onset is given. A clear window, in which it stays under 1 just above the plasmon, is looked for only where the plasmon lies under 5 eV.", "At 633 nm, by axis, ε is 3.1 + 16i across c and −0.28 + 12i along c.", "Between 0.5 and 5 eV, a small sphere of it in water absorbs with its most prominent peak at 3.66 eV, where its cross-section for each volume is 40 μm² per μm³ and ε is 1.0 + 6.5i. The sphere's plasmon needs ε₁ near −3.5 and a small ε₂.", "From 2.13 eV to 3.01 eV, ε₁ is negative for one polarisation and positive for another, and that is the widest of several such stretches. But to count as hyperbolic it has to be larger in size than ε₂ in both, and no such range is 0.05 eV wide. Within that stretch it comes nearest at 2.48 eV, where ε is 1.6 + 13i across c and −2.6 + 12i along c."]}, "run_times": {"this_property": ["r²SCAN single point with independent-particle optics (10 atoms, 392 k-points, 153 bands, k·p interpolation between the k-points): 2.2 min on 4 vCPUs (AMD EPYC)."]}}